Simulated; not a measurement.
{"formula": "CsPa(AsO4)2", "space_group": "P-3m1", "property": "relaxed structure and formation energy", "method": {"name": "r²SCAN", "program": "dft", "known_error": "On compounds of Pa to Cm in our tests, with or without rVV10, it missed over 50 measured formation enthalpies by 0.07 to 0.08 eV per atom and 147 volumes by 2.2% on average. Its competing phases and elements may have used any of our builds. Put on one zero, their energies agreed within 0.13 meV per atom in nine of ten, but about one magnetic run in fifty ended in another state."}, "notes": ["The values with spin–orbit coupling rest on a further run, with no atom moved. All the others leave it out. With Pa to Cm we haven't tested the coupling's effect on the formation energy against measurement, and it can differ much between functionals and between programs.", "The hull is built from a list of measured and predicted phases of these elements, in the same method. Most of those were relaxed by a learned potential and then loosely by DFT, which in a few left the potential's cell as it was.", "In our tests the cohesive energies of Th to Cm missed by up to 1 eV per atom.", "A label such as O1 counts that element's sites, in the structure's order.", "The formation energy is relative to bcc Cs, tetragonal Pa, black As (not its usual form) and O₂ molecules.", "Our list of phases has no other structure of this formula, so none was compared.", "Few compounds of Pa have been made, so a missing competing phase is likelier than usual.", "Protactinium has no stable isotope, so this crystal is radioactive.", "Where empty 5f levels set the gap, that in r²SCAN can be far narrower than a hybrid functional's, and we haven't tested it against measurement.", "With spin–orbit coupling a gap in r²SCAN is usually too narrow, so it needn't be nearer the real one than the gap without."], "values": {"formation_energy_eV_per_atom": -2.217, "energy_above_hull_meV_per_atom": 0, "cohesive_energy_eV_per_atom": 5.18, "band_gap_eV": 3.11, "gap_is_direct": true, "least_direct_gap_eV": 3.11, "density_g_per_cm3": 4.29, "volume_Å3_per_atom": 20.72, "magnetic_order": "none", "formation_energy_with_spin_orbit_eV_per_atom": -2.227, "band_gap_with_spin_orbit_eV": 2.97, "least_direct_gap_with_spin_orbit_eV": 2.97, "dimensions_of_bonding": 3, "is_polar": false, "nearest_neighbours_Å": {"As–O": 1.63, "Pa–O": 2.15, "Cs–O": 3.39}, "neighbours": {"Cs": "12 O (6 at 3.39 and 6 at 3.57 Å)", "Pa": "6 O at 2.15 Å [PaO₆ octahedron]", "As": "4 O (1 at 1.63 and 3 at 1.71 Å) [AsO₄ tetrahedron, angles 105 to 114°]", "O1": "1 As at 1.63 Å and 3 Cs at 3.39 Å", "O2": "1 As at 1.71 Å, 1 Pa at 2.15 Å and 1 Cs at 3.57 Å"}, "lowest_mixture_of_other_formulas": [{"formula": "PaO(AsO4)", "space_group": "C2/c", "share_of_atoms": 0.583, "formation_energy_eV_per_atom": -2.593, "structure_is_from": "Alexandria"}, {"formula": "CsAsO3", "space_group": "P2_1/c", "share_of_atoms": 0.417, "formation_energy_eV_per_atom": -1.674, "structure_is_by_analogy": true}], "energy_above_that_mixture_meV_per_atom": -7}, "structure": {"cell": {"a": 5.707, "c": 8.817}, "sites": [["Cs", "1a", 0, 0, 0], ["Pa", "1b", 0, 0, 0.5], ["As", "2d", "1/3", "2/3", 0.2763], ["O", "2d", "1/3", "2/3", 0.0919], ["O", "6i", 0.1751, 0.8249, 0.3546]], "relaxed_in": "r²SCAN", "before_relaxation": {"source": "a calculated one from the Alexandria database", "space_group": "P-3m1", "cell": {"a": 5.771, "c": 9.106}, "sites": [["Cs", "1a", 0, 0, 0], ["Pa", "1b", 0, 0, 0.5], ["As", "2d", "1/3", "2/3", 0.2819], ["O", "2d", "1/3", "2/3", 0.0997], ["O", "6i", 0.1739, 0.8261, 0.359]]}}, "notes_on_the_results": {"notes": ["DFT reaches this structure both by itself and after a learned potential has taken the relaxation's first steps. No distortion of lower symmetry was looked for, except any that an order of spins or orbitals brings, so the crystal may be unstable against one.", "Through its 6 O, Pa shares corners with 6 As. Through its 4 O, As shares corners with 3 Pa. That count leaves out Cs.", "The relaxed crystal is itself among the listed phases, one from Alexandria.", "No moments survive from a start with parallel spins.", "The band gap is direct, at Γ. The conduction bands are as low at A, to within 0.01 eV."]}, "run_times": {"relaxation_and_ground_state": ["The learned potential PET-MAD, first guess at the structure, which DFT may not use (12 atoms): 12 s on 4 vCPUs (AMD EPYC).", "r²SCAN single point, 4 runs (12 atoms): from 5 s (36 k-points) to 11 s (48 k-points, spin-polarised) on 4 vCPUs, summing to 34 s.", "r²SCAN relaxation, 2 runs (12 atoms): 11 s (48 k-points, 7 steps) and 22 s (36 k-points, 6 steps) on 4 vCPUs.", "r²SCAN single point with band energies, 2 runs (12 atoms, 48 k-points): 8 s (bands at 39 k-points) and 12 s (bands at 7 k-points) on 4 vCPUs.", "r²SCAN+SOC single point with band energies, 2 runs (12 atoms, 36 k-points): 8 s (bands at 9 k-points) and 11 s (with a search for the band edges over many further k-points) on 16 vCPUs (AMD EPYC).", "Together these used 12 vCPU-minutes."]}}